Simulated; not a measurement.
{"formula": "Zr4NiBi2", "space_group": "I4/mcm", "property": "electric field gradients and quadrupole couplings", "method": {"name": "r²SCAN", "program": "our DFT code", "known_error": "In our tests on 74 crystals, 83 quadrupole couplings of various elements lay typically 10% from the measured ones, and within 25% four times in five, though small ones can be far off."}, "notes": ["The gradients are for atoms at rest. Vzz is the tensor's principal value of largest size. A coupling is the size of eQVzz/h, for the isotope's tabulated quadrupole moment Q (Stone, IAEA, INDC(NDS)-0833, 2021, and for Bi arXiv:2503.19488). The gradients are calculated with harder PAW data than usual, which can change the gradients at elements other than Bi by about a tenth.", "Spin–orbit coupling is left out, which can move the gradients at and beside Bi. In our tests it moved some heavy elements' by next to nothing, and Bi's in Bi₂Se₃ by over half.", "The gradient at Ni is less sure than the known error says. In our repeats of gradients over 0.3 × 10²¹ V/m² that passed our other checks, our DFT code's and VASP's sizes differed by over a quarter at 17 of 48 sites of Ni and 12 of 44 of Ir, against 4% of all others."], "caution": "Some of these results are doubtful; see the notes after them.", "structure": {"cell": {"a": 11.217, "c": 5.139}, "sites": [["Zr", "16k", 0.0821, 0.1998, 0], ["Ni", "4a", 0, 0, 0.25], ["Bi", "8h", 0.1417, 0.6417, 0]], "relaxed_in": "r²SCAN", "starting_structure": "a guess, made by putting other elements into another crystal's structure, and relaxing or resizing it with learned potentials"}, "values": {"sites": {"Zr": {"Vzz_1e21_V_per_m2": 5.15, "asymmetry": 0.07, "isotope": "91Zr", "quadrupole_coupling_size_MHz": 21.9, "highest_NQR_line_MHz": 6.57}, "Ni": {"Vzz_1e21_V_per_m2": 4.77, "asymmetry": 0.0, "isotope": "61Ni", "quadrupole_coupling_size_MHz": 18.7, "highest_NQR_line_MHz": 9.34}, "Bi": {"Vzz_1e21_V_per_m2": -6.79, "asymmetry": 0.09, "Vzz_axis": "at right angles to c (towards a neighbouring Zr)", "isotope": "209Bi", "quadrupole_coupling_size_MHz": 69.3, "highest_NQR_line_MHz": 11.5}}}, "ground_state": {"method": "r²SCAN", "program": "our DFT code", "energy_above_hull_meV_per_atom": 57, "magnetic_order": "none"}, "notes_on_the_results": {"notes": ["Among the atoms of Bi, Vzz lies along 2 different directions.", "By Löwdin's projections, Bi's p orbital along the axis of Vzz holds 1.22 electrons, and the two across it 1.25 each on average. These counts move charge from anions to cations, so they compare only between sites with like neighbours, and to about 0.03 electron. In our tests an imbalance of under 0.2 electron followed the gradient poorly.", "At Zr and Ni, a coarser mesh of k-points may change the gradient by up to a quarter, or by 0.04 × 10²¹ V/m² where it is small."]}, "run_times": {"this_property": ["Our DFT code, r²SCAN single point with electric field gradients (14 atoms, 648 k-points, 800 eV cutoff): 43 s on 16 vCPUs (AMD EPYC).", "Our DFT code, r²SCAN single point with electric field gradients (14 atoms, 320 k-points, 800 eV cutoff): 88 s on 4 vCPUs (AMD EPYC).", "Our DFT code, r²SCAN single point (14 atoms, 320 k-points): 52 s on 4 vCPUs (AMD EPYC).", "Together these used 21 vCPU-minutes."]}}